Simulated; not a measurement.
{"formula": "Sc4CBr4Cl", "space_group": "C2/m", "property": "electric field gradients and quadrupole couplings", "method": {"name": "r²SCAN+rVV10", "program": "dft", "known_error": "In our tests on 74 crystals, 83 quadrupole couplings of various elements lay typically 10% from the measured ones, and within 25% four times in five, though small ones can be far off."}, "notes": ["The gradients are for atoms at rest. Vzz is the tensor's principal value of largest size. A coupling is the size of eQVzz/h, for the isotope's tabulated quadrupole moment Q (Stone, IAEA, INDC(NDS)-0833, 2021). A site's number counts its element's sites in the structure's order."], "caution": "Some of these results are doubtful; see the notes after them.", "structure": {"cell": {"a": 16.801, "b": 3.558, "c": 7.374, "beta": 102.67}, "sites": [["Sc", "4i", 0.1341, 0, 0.0701], ["Sc", "4i", 0.4996, 0, 0.204], ["C", "2a", 0, 0, 0], ["Br", "4i", 0.3314, 0, 0.1766], ["Br", "4i", 0.3362, 0, 0.6543], ["Cl", "2c", 0, 0, 0.5]], "relaxed_in": "r²SCAN+rVV10", "starting_structure": "a calculated one from the Open Quantum Materials Database"}, "values": {"sites": {"Sc1": {"Vzz_1e21_V_per_m2": -1.48, "asymmetry": 0.87, "isotope": "45Sc", "quadrupole_coupling_size_MHz": 7.86, "highest_NQR_line_MHz": 1.55}, "Sc2": {"Vzz_1e21_V_per_m2": 2.32, "asymmetry": 0.67, "isotope": "45Sc", "quadrupole_coupling_size_MHz": 12.3, "highest_NQR_line_MHz": 2.52}, "C": {"Vzz_1e21_V_per_m2": -0.77, "asymmetry": 0.17}, "Br1": {"Vzz_1e21_V_per_m2": 8.66, "asymmetry": 0.14, "isotope": "79Br", "quadrupole_coupling_size_MHz": 64.7, "highest_NQR_line_MHz": 32.4}, "Br2": {"Vzz_1e21_V_per_m2": 5.05, "asymmetry": 0.06, "isotope": "79Br", "quadrupole_coupling_size_MHz": 37.7, "highest_NQR_line_MHz": 18.8}, "Cl": {"Vzz_1e21_V_per_m2": -9.21, "asymmetry": 0.42, "Vzz_axis": "at 89° to its shortest bond (to Sc)", "isotope": "35Cl", "quadrupole_coupling_size_MHz": 18.2, "highest_NQR_line_MHz": 9.37}}}, "ground_state": {"method": "r²SCAN+rVV10", "program": "dft", "energy_above_hull_meV_per_atom": 9, "magnetic_order": "none"}, "notes_on_the_results": {"notes": ["By Löwdin's projections, Cl's p orbital along the axis of Vzz holds 1.94 electrons, and the two across it 1.81 each on average. These counts move charge from anions to cations, so they compare only between sites with like neighbours, and to about 0.03 electron. In our tests an imbalance of under 0.2 electron followed the gradient poorly.", "At Sc1, Sc2, C, Br1 and Br2, a coarser mesh of k-points may change the gradient by up to a quarter, or by 0.04 × 10²¹ V/m² where it is small.", "Where the asymmetry is near 1, Vzz's sign and axis say little.", "The remaining notes are on the crystal's structure and ground state.", "The crystal's strongest bonds, judged by their lengths, formed layers before its relaxation, and now form a three-dimensional network."]}, "run_times": {"this_property": ["r²SCAN+rVV10 single point with electric field gradients, 2 runs (10 atoms): 18 s (2,250 k-points) and 28 s (972 k-points) on 16 vCPUs.", "r²SCAN+rVV10 single point (10 atoms, 450 k-points): 15 s on 16 vCPUs (Intel Xeon).", "Together these used 16 vCPU-minutes."]}}